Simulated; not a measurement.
{"formula": "MgNiRuP2", "space_group": "I-4m2", "property": "Bader charges", "method": {"name": "r²SCAN, with Bader's analysis of the density", "program": "our DFT code", "known_error": "In our tests on over 100 crystals, our DFT code's and VASP's mean charges of an element differed by 0.01 e in the median, and by about 0.3 e at most, in perchlorates, where our DFT code's match a calculation with all the electrons."}, "notes": ["A Bader charge is not an oxidation state: in a salt it's usually smaller, and in an alloy it also counts how the atoms share the space.", "Our own script averages the atoms' charges, and gives any maximum of the density on a bond between two like atoms of a non-metal or metalloid to those atoms.", "Electrons between the atoms, as in an electride, count as an atom's unless the density has a maximum there."], "caution": "The crystal's structure or ground state is in some doubt; see the notes after the results.", "values": {"mean_charges_e": {"Mg": 1.66, "Ni": -0.01, "Ru": -0.43, "P": -0.61}, "mean_basin_volumes_Å3": {"Mg": 6.0, "Ni": 12.2, "Ru": 17.6, "P": 16.9}}, "structure": {"cell": {"a": 3.887, "c": 9.207}, "sites": [["Mg", "2a", 0, 0, 0], ["Ni", "2c", 0, 0.5, 0.25], ["Ru", "2d", 0, 0.5, 0.75], ["P", "4e", 0, 0, 0.3818]], "relaxed_in": "r²SCAN", "starting_structure": "a calculated one from the Open Quantum Materials Database"}, "ground_state": {"method": "r²SCAN", "program": "our DFT code", "energy_above_hull_meV_per_atom": 77, "magnetic_order": "antiferromagnetic", "kind_of_order_is_decided_in_this_method": false}, "notes_on_the_results": {"notes": ["The remaining notes are on the crystal's structure and ground state.", "The magnetic order is undecided, since the lowest states are too close to rank with confidence. Only some starts reach its moments, and DFT often gives such a metal moments that the real one lacks, so this one's may not be real."]}, "run_times": {"this_property": ["Our DFT code, r²SCAN single point with Bader charges (10 atoms, 784 k-points, spin-polarised): 25 s on 16 vCPUs (AMD EPYC)."]}}